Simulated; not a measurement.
{"formula": "Hf2Ru5GeB2", "space_group": "P4/mbm", "property": "electric field gradients and quadrupole couplings", "method": {"name": "r²SCAN", "program": "dft", "known_error": "In our tests on 74 crystals, 83 quadrupole couplings of various elements lay typically 10% from the measured ones, and within 25% four times in five, though small ones can be far off."}, "notes": ["The gradients are for atoms at rest. Vzz is the tensor's principal value of largest size. A coupling is the size of eQVzz/h, for the isotope's tabulated quadrupole moment Q (Stone, IAEA, INDC(NDS)-0833, 2021). A site's number counts its element's sites in the structure's order.", "Spin–orbit coupling is left out, which can move the gradients at and beside Hf. In our tests it moved some heavy elements' by next to nothing, and Bi's in Bi₂Se₃ by over half."], "caution": "Some of these results are doubtful; see the notes after them.", "structure": {"cell": {"a": 9.294, "c": 3.044}, "sites": [["Hf", "4g", 0.1751, 0.6751, 0], ["Ru", "2c", 0, 0.5, 0.5], ["Ru", "8j", 0.0698, 0.2138, 0.5], ["Ge", "2a", 0, 0, 0], ["B", "4g", 0.3762, 0.8762, 0]], "relaxed_in": "r²SCAN", "starting_structure": "a calculated one from the Alexandria database"}, "values": {"sites": {"Hf": {"Vzz_1e21_V_per_m2": -11.8, "asymmetry": 0.27, "isotope": "177Hf", "quadrupole_coupling_size_MHz": 963, "highest_NQR_line_MHz": 205}, "Ru1": {"Vzz_1e21_V_per_m2": -5.67, "asymmetry": 0.54, "isotope": "101Ru", "quadrupole_coupling_size_MHz": 63.0, "highest_NQR_line_MHz": 18.0}, "Ru2": {"Vzz_1e21_V_per_m2": 4.18, "asymmetry": 0.7, "isotope": "101Ru", "quadrupole_coupling_size_MHz": 46.5, "highest_NQR_line_MHz": 12.9}, "Ge": {"Vzz_1e21_V_per_m2": 6.83, "asymmetry": 0.0, "isotope": "73Ge", "quadrupole_coupling_size_MHz": 32.4, "highest_NQR_line_MHz": 5.39}, "B": {"Vzz_1e21_V_per_m2": 0.11, "asymmetry": 0.52, "Vzz_axis": "at right angles to c", "isotope": "11B", "quadrupole_coupling_size_MHz": 0.105, "highest_NQR_line_MHz": 0.055}}}, "ground_state": {"method": "r²SCAN", "program": "dft", "energy_above_hull_meV_per_atom": 0, "magnetic_order": "none"}, "notes_on_the_results": {"notes": ["By Löwdin's projections, B's p orbital along the axis of Vzz holds 0.88 electrons, and the two across it 0.86 each on average. These counts move charge from anions to cations, so they compare only between sites with like neighbours, and to about 0.03 electron. In our tests an imbalance of under 0.2 electron followed the gradient poorly.", "At Hf, Ru1, Ru2 and Ge, a coarser mesh of k-points may change the gradient by up to a quarter, or by 0.04 × 10²¹ V/m² where it is small."]}, "run_times": {"this_property": ["r²SCAN single point with electric field gradients, 2 runs (20 atoms): 16 s (700 k-points) and 37 s (324 k-points) on 16 vCPUs.", "r²SCAN single point (20 atoms, 324 k-points): 41 s on 16 vCPUs (Intel Xeon).", "Together these used 25 vCPU-minutes."]}}